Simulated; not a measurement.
{"material": "amorphous SiO₂/largely crystalline HfO₂ with an oxide layer of 75% P and 25% Al", "family": "dipole layers between amorphous silica and largely crystalline hafnia", "design": {"dopant": "P", "codopant": "Al", "share": 25}, "added_cations_1e14_per_cm2": {"Al": 1.81, "P": 5.44}, "method": "Learned potentials made this structure. NEP89 quenched the two films, and PET-MAD relaxed them, and then, with every mass set to 25 u, melted the middle of the stack at 5000 K, held it at 3200 K for 4.5 ps, cooled it to 1400 K in 9 ps and then to 100 K, and relaxed it. r²SCAN at 500 eV (PAW, Γ point, dipole correction) then relaxed it for up to 12 steps, towards 0.12 eV/Å. Atoms tagged 0 stayed where the potentials put them, and those tagged 2 moved as one body. The undoped stacks' and crystalline oxides' values were calculated beforehand in the DFT code, with the same PAW files. A threshold shift is the vacuum step of a blank, which is the same stack with a layer of HfO₂, less this stack's. In trials with P alone, no chain of bonds joined the silica to the hafnia in 3 of 16 cells. The shift of such a cell is that of two separate faces with the oxide between them, and not of a bonded gate stack.", "check_against_measurements": "This method missed its check: for six elements, differences between mean shifts were 0.32 V off, where 0.25 was allowed and predicting no change gives 0.44. That supports a large change's direction, and not its size. The other quantities are unchecked. Measured with Al alone, in other stacks: +40 mV for each 10¹⁴/cm² (Suarez-Segovia et al., IEEE Electron Device Letters), and +0.12 V for 0.56 nm of its oxide (Zheng et al., IEEE Transactions on Electron Devices, 2022). No measured shift was compared for P.", "limits": "There is no silicon channel, gate metal or fixed charge, and the layer was put at the interface by hand. The potentials have no explicit long-range electrostatics. PET-MAD's energies favour large dipoles more than r²SCAN's do, so it probably exaggerates differences between layers. The slab's free faces can set its gap. The melt's height is fixed by an assumed volume for each oxide, which the added thickness mostly repeats.", "note": "This is one small glass. Its step scatters from glass to glass by 0.6 to 1.2 V, depending on the layer, so only the mean of many is a prediction. A state's shares are as the DFT code divides it among the atoms, and another division would give other shares.", "zero_of_the_shifts": "The blank only adds HfO₂ to HfO₂, which should shift nothing, yet its vacuum step lies 0.26 ± 0.05 V from that of the stack with no layer, for an unknown cause. So the zero of these shifts is unsure by about that much, and those from the blank were mostly more negative than the measured ones.", "threshold_shift_of_all_cells_V": {"mean": -0.291, "standard_error": 0.093, "cells": 126, "mean_from_the_stack_with_no_layer": -0.027}, "r2SCAN": {"vacuum_step_hafnia_less_silica_eV": -1.792, "slab_gap_eV": 3.805, "highest_filled_state_shares": {"O": 0.94, "Si": 0.0, "Hf": 0.04, "Al": 0.02, "P": 0.0}, "lowest_empty_state_shares": {"O": 0.46, "Si": 0.0, "Hf": 0.54, "Al": 0.0, "P": 0.0}, "threshold_shift_V": 0.908, "largest_force_left_eV_per_angstrom": 0.059, "dopants": {"Al": {"effective_coordination_number": 3.95, "oxygen_bond_angstrom": 1.751, "share_of_its_oxygens_on_Si": 0.25, "share_of_its_oxygens_on_Hf": 0.25}, "P": {"effective_coordination_number": 3.93, "oxygen_bond_angstrom": 1.537, "share_of_its_oxygens_on_Si": 0.09, "share_of_its_oxygens_on_Hf": 0.7}}, "Si_O_Si_bridges": 46, "oxygens_on_one_Si": 4, "O_O_bonds": 0}, "structure_from_the_learned_potentials": {"cell_angstrom": [10.5, 10.5, 30.0], "elements": "O Si O O O O Si O O O Si O O Si O O Si Si Si O O Si O O O Si Si O Si O O O Si O O Si Si O O Si O Si O Si O O O O Si Si O O Si O O Si O O Si O O O O O O O Si O O O Si O O O Hf O O O O O Hf O O Hf O O Hf O O O Hf O O O Hf O O O Hf O Hf O O O O O O O O O O O Hf O O Hf Hf Hf O O Hf O O Hf Hf Hf Hf Hf Hf Hf O O O Hf Hf Hf O O O O O O Hf O O Al O O O Al O O O P O P O O O P O O P O P P O O O O", "tags": "01001000101100110111010010110011010010011000100000010010000101110110111111221222111211221221211221211122211212222211212222212122211111112111121211111111111111111111111111", "positions_angstrom": [[7.891, 5.193, 6.438], [9.349, 1.78, 10.486], [6.822, 0.282, 8.167], [1.609, 0.13, 8.118], [1.762, 2.076, 10.338], [0.536, 1.276, 5.996], [8.693, 3.921, 7.102], [8.406, 7.182, 8.139], [3.406, 9.235, 11.877], [0.491, 7.145, 8.031], [8.854, 4.649, 10.213], [7.821, 1.741, 9.976], [2.058, 3.404, 5.488], [9.74, 7.282, 9.078], [9.656, 6.094, 10.231], [7.044, 8.82, 9.97], [4.563, 2.6, 8.376], [2.296, 8.07, 11.674], [4.028, 4.212, 13.132], [7.314, 4.795, 10.678], [5.439, 8.671, 7.871], [9.909, 9.363, 11.255], [3.94, 5.146, 5.349], [1.858, 6.798, 5.758], [2.569, 4.788, 9.732], [4.308, 0.776, 6.048], [6.003, 5.651, 11.103], [0.868, 8.875, 11.72], [6.03, 9.64, 9.021], [7.02, 7.79, 5.965], [4.547, 0.993, 12.436], [6.054, 9.429, 12.29], [7.302, 1.797, 8.434], [9.809, 8.756, 9.742], [4.41, 7.724, 5.603], [0.564, 7.515, 6.435], [7.132, 8.474, 11.555], [9.622, 7.086, 5.807], [4.414, 2.258, 5.299], [2.775, 3.369, 10.527], [9.722, 0.498, 11.43], [1.221, 1.483, 8.92], [6.127, 2.892, 8.474], [3.434, 6.524, 6.085], [5.195, 4.878, 12.248], [3.928, 3.719, 7.422], [5.436, 10.142, 5.69], [4.317, 1.161, 7.639], [8.194, 6.815, 6.559], [3.628, 3.622, 5.833], [8.135, 2.38, 7.15], [2.334, 7.114, 12.939], [0.884, 2.815, 6.417], [3.536, 6.479, 7.695], [10.129, 1.42, 9.115], [1.424, 10.497, 6.496], [8.848, 4.271, 8.663], [2.868, 0.084, 5.76], [5.616, 8.594, 6.254], [9.558, 3.352, 10.984], [0.703, 9.109, 6.177], [6.628, 6.974, 11.781], [2.896, 3.637, 12.108], [4.938, 10.292, 10.04], [10.112, 3.799, 6.329], [4.111, 2.71, 9.902], [3.408, 6.16, 9.336], [1.507, 2.741, 7.933], [4.958, 5.99, 9.888], [8.648, 8.713, 12.072], [4.725, 10.071, 11.634], [2.662, 7.334, 10.229], [8.536, 3.661, 17.505], [3.328, 6.525, 20.672], [10.092, 0.593, 23.172], [8.345, 9.977, 22.885], [6.157, 4.926, 18.008], [6.593, 9.655, 24.696], [8.343, 7.254, 22.692], [8.34, 2.004, 22.685], [4.688, 1.68, 20.526], [4.313, 6.907, 18.018], [4.152, 0.774, 14.93], [4.841, 8.508, 24.274], [5.312, 3.467, 19.904], [10.201, 4.359, 15.84], [1.341, 8.51, 24.277], [1.341, 4.731, 22.887], [6.341, 6.223, 20.773], [4.841, 9.978, 22.882], [8.341, 3.255, 24.271], [2.641, 2.133, 19.902], [8.342, 4.729, 22.885], [8.358, 3.114, 20.036], [8.024, 7.546, 20.158], [3.093, 1.962, 24.641], [3.096, 7.214, 24.65], [7.299, 10.237, 16.484], [6.592, 5.842, 23.176], [2.011, 8.743, 20.471], [8.345, 1.102, 20.477], [8.488, 5.894, 18.97], [4.839, 4.73, 22.886], [6.588, 7.214, 24.644], [6.591, 1.963, 24.639], [9.984, 7.849, 20.164], [0.797, 3.129, 18.666], [4.838, 7.255, 22.69], [7.259, 7.89, 18.264], [4.839, 2.004, 22.685], [10.088, 1.961, 24.644], [1.341, 9.979, 22.884], [3.091, 0.593, 23.17], [1.338, 7.257, 22.695], [0.17, 5.404, 20.684], [6.679, 9.855, 18.323], [8.343, 8.507, 24.276], [1.494, 0.199, 20.249], [3.09, 9.656, 24.697], [1.338, 2.006, 22.687], [4.84, 3.255, 24.271], [10.093, 9.654, 24.7], [10.089, 7.212, 24.653], [1.151, 7.011, 19.749], [10.091, 5.845, 23.179], [9.724, 4.354, 19.322], [1.34, 3.257, 24.273], [6.593, 0.592, 23.169], [3.09, 5.845, 23.178], [6.646, 2.912, 18.319], [1.189, 6.296, 15.511], [2.907, 2.398, 17.446], [3.37, 0.184, 21.151], [4.856, 5.517, 19.521], [4.0, 8.497, 21.055], [7.461, 6.229, 17.124], [6.591, 4.403, 24.699], [5.149, 1.011, 18.656], [2.986, 4.451, 18.94], [3.548, 7.598, 15.668], [4.844, 9.2, 17.072], [10.091, 4.402, 24.701], [3.887, 0.674, 16.948], [3.089, 4.403, 24.701], [3.453, 5.074, 14.312], [2.648, 6.571, 14.543], [10.217, 0.653, 21.039], [0.486, 10.351, 18.471], [0.506, 5.654, 17.906], [7.222, 1.237, 15.661], [5.321, 8.92, 19.847], [7.722, 4.77, 15.482], [6.442, 0.905, 21.112], [0.103, 5.85, 16.427], [2.851, 10.214, 18.563], [2.324, 3.106, 18.694], [1.48, 8.119, 17.888], [7.951, 9.585, 19.986], [9.346, 6.691, 16.356], [5.003, 1.44, 13.853], [8.646, 2.357, 15.371], [6.051, 2.225, 16.586], [8.728, 3.751, 15.954], [2.054, 10.163, 16.355], [4.642, 7.678, 16.718], [1.634, 9.622, 17.719], [6.478, 1.154, 14.05], [4.75, 2.944, 13.888], [7.728, 1.178, 18.593], [5.941, 7.118, 16.114]]}, "structure_after_r2SCAN": {"cell_angstrom": [10.5, 10.5, 30.0], "elements": "O Si O O O O Si O O O Si O O Si O O Si Si Si O O Si O O O Si Si O Si O O O Si O O Si Si O O Si O Si O Si O O O O Si Si O O Si O O Si O O Si O O O O O O O Si O O O Si O O O Hf O O O O O Hf O O Hf O O Hf O O O Hf O O O Hf O O O Hf O Hf O O O O O O O O O O O Hf O O Hf Hf Hf O O Hf O O Hf Hf Hf Hf Hf Hf Hf O O O Hf Hf Hf O O O O O O Hf O O Al O O O Al O O O P O P O O O P O O P O P P O O O O", "tags": "01001000101100110111010010110011010010011000100000010010000101110110111111221222111211221221211221211122211212222211212222212122211111112111121211111111111111111111111111", "positions_angstrom": [[7.891, 5.193, 6.438], [9.347, 1.784, 10.487], [6.822, 0.282, 8.167], [1.609, 0.13, 8.118], [1.76, 2.088, 10.334], [0.536, 1.276, 5.996], [8.693, 3.921, 7.102], [8.406, 7.182, 8.139], [3.353, 9.285, 11.853], [0.491, 7.145, 8.031], [8.86, 4.654, 10.209], [7.821, 1.748, 9.975], [2.058, 3.404, 5.488], [9.74, 7.282, 9.078], [9.668, 6.095, 10.227], [7.034, 8.826, 9.982], [4.563, 2.6, 8.376], [2.285, 8.085, 11.622], [4.038, 4.209, 13.107], [7.322, 4.814, 10.665], [5.439, 8.671, 7.871], [9.887, 9.36, 11.253], [3.94, 5.146, 5.349], [1.858, 6.798, 5.758], [2.58, 4.804, 9.737], [4.308, 0.776, 6.048], [6.009, 5.66, 11.088], [0.841, 8.85, 11.71], [6.03, 9.64, 9.021], [7.02, 7.79, 5.965], [4.562, 1.039, 12.325], [6.0, 9.419, 12.283], [7.302, 1.797, 8.434], [9.784, 8.759, 9.739], [4.41, 7.724, 5.603], [0.564, 7.515, 6.435], [7.108, 8.479, 11.566], [9.622, 7.086, 5.807], [4.414, 2.258, 5.299], [2.775, 3.378, 10.522], [9.716, 0.496, 11.426], [1.221, 1.483, 8.92], [6.127, 2.892, 8.474], [3.434, 6.524, 6.085], [5.201, 4.856, 12.212], [3.928, 3.719, 7.422], [5.436, 10.142, 5.69], [4.317, 1.161, 7.639], [8.194, 6.815, 6.559], [3.628, 3.622, 5.833], [8.135, 2.38, 7.15], [2.372, 7.08, 12.844], [0.884, 2.815, 6.417], [3.536, 6.479, 7.695], [10.129, 1.424, 9.116], [1.424, 10.497, 6.496], [8.848, 4.271, 8.663], [2.868, 0.084, 5.76], [5.616, 8.594, 6.254], [9.556, 3.355, 10.982], [0.703, 9.109, 6.177], [6.616, 6.977, 11.794], [2.889, 3.641, 12.105], [4.909, 10.279, 10.005], [10.112, 3.799, 6.329], [4.108, 2.715, 9.9], [3.417, 6.173, 9.326], [1.507, 2.741, 7.933], [4.966, 6.012, 9.878], [8.622, 8.729, 12.08], [4.696, 10.076, 11.594], [2.668, 7.373, 10.178], [8.564, 3.663, 17.318], [3.34, 6.473, 20.484], [10.105, 0.524, 22.967], [8.358, 9.908, 22.68], [6.168, 4.898, 17.828], [6.606, 9.586, 24.492], [8.356, 7.184, 22.488], [8.353, 1.934, 22.481], [4.715, 1.617, 20.323], [4.337, 6.886, 17.849], [4.243, 0.7, 14.79], [4.854, 8.438, 24.069], [5.317, 3.41, 19.71], [10.25, 4.35, 15.676], [1.354, 8.44, 24.073], [1.354, 4.661, 22.683], [6.354, 6.151, 20.588], [4.854, 9.908, 22.678], [8.354, 3.185, 24.067], [2.658, 2.089, 19.721], [8.355, 4.659, 22.681], [8.361, 3.079, 19.845], [8.009, 7.507, 19.957], [3.106, 1.893, 24.436], [3.109, 7.144, 24.445], [7.364, 10.209, 16.267], [6.605, 5.773, 22.972], [2.015, 8.701, 20.298], [8.363, 1.047, 20.275], [8.484, 5.85, 18.797], [4.852, 4.66, 22.681], [6.601, 7.145, 24.44], [6.604, 1.893, 24.434], [9.973, 7.811, 19.994], [0.805, 3.085, 18.497], [4.851, 7.185, 22.485], [7.29, 7.851, 18.06], [4.852, 1.934, 22.481], [10.101, 1.892, 24.44], [1.354, 9.909, 22.68], [3.104, 0.524, 22.966], [1.351, 7.187, 22.49], [0.148, 5.368, 20.538], [6.739, 9.824, 18.09], [8.356, 8.437, 24.071], [1.512, 0.153, 20.073], [3.103, 9.586, 24.493], [1.351, 1.936, 22.483], [4.853, 3.185, 24.066], [10.106, 9.584, 24.496], [10.102, 7.142, 24.449], [1.14, 6.993, 19.593], [10.104, 5.775, 22.974], [9.734, 4.325, 19.159], [1.353, 3.187, 24.069], [6.606, 0.522, 22.965], [3.103, 5.775, 22.973], [6.683, 2.892, 18.143], [1.214, 6.306, 15.392], [2.911, 2.341, 17.266], [3.399, 0.127, 20.947], [4.86, 5.46, 19.33], [4.028, 8.446, 20.867], [7.476, 6.182, 16.933], [6.604, 4.333, 24.494], [5.174, 0.947, 18.455], [2.997, 4.4, 18.743], [3.568, 7.632, 15.526], [4.906, 9.173, 16.913], [10.104, 4.332, 24.497], [3.898, 0.617, 16.782], [3.102, 4.333, 24.496], [3.498, 5.074, 14.301], [2.677, 6.567, 14.449], [10.233, 0.602, 20.844], [0.514, 10.335, 18.285], [0.51, 5.618, 17.762], [7.305, 1.224, 15.473], [5.391, 8.833, 19.704], [7.77, 4.739, 15.271], [6.462, 0.848, 20.912], [0.124, 5.834, 16.281], [2.875, 10.144, 18.394], [2.33, 3.057, 18.511], [1.468, 8.086, 17.726], [7.984, 9.556, 19.769], [9.369, 6.67, 16.207], [5.054, 1.449, 13.736], [8.732, 2.34, 15.198], [6.139, 2.209, 16.401], [8.778, 3.738, 15.769], [2.074, 10.11, 16.179], [4.677, 7.656, 16.556], [1.65, 9.581, 17.544], [6.54, 1.2, 13.872], [4.748, 2.934, 13.859], [7.754, 1.157, 18.394], [5.955, 7.077, 15.935]]}, "run_times": ["melt and quench of 2 cells with the learned potential PET-MAD, 64 runs (170 atoms): 2,314 to 6,516 s each on 4 vCPUs (AMD EPYC, Intel Xeon).", "r²SCAN relaxation, 128 runs (170 atoms): 113 to 1,440 s each on 16 vCPUs (AMD EPYC, Intel Xeon).", "HSE06 single point, 3 runs (170 atoms): 576 to 967 s each on 16 vCPUs (AMD EPYC, Intel Xeon)."]}